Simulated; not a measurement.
{"formula": "SrTaF7", "space_group": "P2_1/m", "property": "refractive index and optical absorption", "method": {"name": "r²SCAN by independent particles, moved to HSE06's gap, without excitons, local fields, phonons or spin–orbit coupling", "program": "dft", "known_error": "In our tests on 54 crystals with direct gaps over 1.2 eV, it missed the refractive index measured below the gap by 3% on average, while Abbe numbers were about a quarter too high, and absorption near the edge was often only half the measured."}, "notes": ["The onsets share the error of HSE06's gap. We have no test on such crystals, and in our tests on other compounds of early transition metals HSE06 was usually wider than the measured gap, mostly an edge of absorption, by 0.4 to 1.0 eV.", "Coordinates of k are in the reciprocal axes of the conventional cell.", "The remaining notes are on the crystal's structure and ground state.", "The gap of a halide in r²SCAN is typically 25 to 35% too narrow, by our tests."], "structure": {"cell": {"a": 4.874, "b": 7.219, "c": 6.717, "beta": 94.31}, "sites": [["Sr", "2e", 0.0314, 0.25, 0.3168], ["Ta", "2e", 0.4644, 0.25, 0.7817], ["F", "2e", 0.1667, 0.25, 0.9541], ["F", "2e", 0.5839, 0.25, 0.5054], ["F", "2e", 0.6486, 0.25, 0.0518], ["F", "4f", 0.1925, 0.0758, 0.6412], ["F", "4f", 0.3235, 0.5266, 0.2153]], "relaxed_in": "r²SCAN", "starting_structure": "a calculated one from the Materials Project"}, "values": {"refractive_index_at_long_wavelengths": 1.55, "electronic_permittivity": 2.41, "refractive_index_at_589_nm": 1.56, "refractive_index_at_589_nm_by_polarisation": {"along b": 1.56, "at 8° from a": 1.56, "nearly perpendicular to the ab plane": 1.57}, "birefringence_at_long_wavelengths": 0.012, "birefringence_at_589_nm": 0.012, "abbe_number": 81, "onset_of_direct_absorption_at_1_per_μm_eV": 8.01, "onset_above_band_gap_eV": 0.12, "onset_of_direct_absorption_at_10_per_μm_eV": 8.34, "direct_absorption_at_589_nm_per_μm": 0, "efficiency_of_an_ideal_solar_cell_0.5_μm_thick_by_direct_absorption_percent": 0.0}, "ground_state": {"method": "r²SCAN", "program": "dft", "energy_above_hull_meV_per_atom": 0, "magnetic_order": "none"}, "notes_on_the_results": {"notes": ["Every transition is moved up by 1.60 eV, which makes the least direct gap 7.98 eV, as in HSE06. The band gap in HSE06 is 7.89 eV, and without phonons nothing is absorbed between the two.", "The transition across r²SCAN's least direct gap, at the zone-boundary point k = (0, 0, 0.5), is weak: its Kane energy 2|p|²/m is 0.04 eV, as a mean over polarisations. The first transition at that point whose mean Kane energy is 1 eV or more lies 1.66 eV higher.", "Some polarisation reaches 1 per μm at 7.98 eV, and at 8.11 eV all of them do, a spread of 0.13 eV.", "Up to 15 eV, the mean ε₂, smoothed, has peaks of 2.8 at 9.5 eV, 2.9 at 11.8 eV, 4.4 at 12.5 eV and 3.6 at 13.2 eV."]}, "run_times": {"this_property": ["HSE06 single point with band energies (18 atoms, 24 k-points, bands at 2 k-points): 41 s on 16 vCPUs (AMD EPYC).", "r²SCAN single point with independent-particle optics, 2 runs (18 atoms, 72 k-points): 14 s (1 k-point for the optics, 57 empty bands) and 3.1 min (76 empty bands) on 4 vCPUs (AMD EPYC).", "Together these used 24 vCPU-minutes."]}}